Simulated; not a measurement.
{"formula": "Mo9Se11", "space_group": "Cmcm", "property": "Bader charges", "method": {"name": "r²SCAN, with Bader's analysis of the density", "program": "our DFT code", "known_error": "In our tests on over 100 crystals, our DFT code's and VASP's mean charges of an element differed by 0.01 e in the median, and by about 0.3 e at most, in perchlorates, where our DFT code's match a calculation with all the electrons."}, "notes": ["Sites are numbered by element in the order of the structure's list, and are given only where an element's atoms differ by 0.05 e or more.", "A Bader charge is not an oxidation state: in a salt it's usually smaller, and in an alloy it also counts how the atoms share the space.", "Our own script averages the atoms' charges, and gives any maximum of the density on a bond between two like atoms of a non-metal or metalloid to those atoms.", "Electrons between the atoms, as in an electride, count as an atom's unless the density has a maximum there.", "The remaining notes are on the crystal's structure and ground state.", "A real form can lie above another if it is made at high pressure or temperature. DFT can also misrank two forms, as r²SCAN puts rutile above anatase, and hcp Co above bcc."], "caution": "The crystal's structure or ground state is in some doubt; see the notes after the results.", "structure": {"cell": {"a": 12.064, "b": 13.185, "c": 11.221}, "sites": [["Mo", "4c", 0, 0.1462, 0.25], ["Mo", "8f", 0, 0.3202, 0.13], ["Mo", "8g", 0.1881, 0.3788, 0.25], ["Mo", "16h", 0.1898, 0.2071, 0.1302], ["Se", "4c", 0, 0.4879, 0.25], ["Se", "8f", 0, 0.1495, 0.019], ["Se", "8g", 0.1442, 0.763, 0.25], ["Se", "8g", 0.1779, 0.0395, 0.25], ["Se", "16h", 0.1735, 0.3803, 0.0195]], "relaxed_in": "r²SCAN", "starting_structure": "a calculated one from the Materials Project"}, "values": {"mean_charges_e": {"Mo": 0.82, "Se": -0.67}, "charges_of_unlike_sites_e": {"Mo1": 0.72, "Mo2": 0.71, "Mo3": 0.86, "Mo4": 0.87, "Se1": -0.69, "Se2": -0.68, "Se3": -0.55, "Se4": -0.72, "Se5": -0.69}, "mean_basin_volumes_Å3": {"Mo": 14.3, "Se": 28.9}}, "ground_state": {"method": "r²SCAN", "program": "our DFT code", "energy_above_hull_meV_per_atom": 60, "magnetic_order": "antiferromagnetic", "kind_of_order_is_decided_in_this_method": false}, "notes_on_the_results": {"notes": ["The remaining notes are on the crystal's structure and ground state.", "Another structure of this formula, a measured one (COD 4327371) in space group P6_3/m, lies 8 meV per atom below the crystal.", "The magnetic order is undecided, since the lowest states are too close to rank with confidence. DFT often gives a metal weak moments that the real one lacks, so this one's may not be real."]}, "run_times": {"this_property": ["Our DFT code, r²SCAN single point with Bader charges (40 atoms, 108 k-points, spin-polarised): 11 min on 16 vCPUs (AMD EPYC)."]}}